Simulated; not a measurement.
{"formula": "LaGaGe2O7", "space_group": "P2_1/c", "property": "orbital make-up of the electronic states", "method": {"name": "r²SCAN, with Löwdin's projections of the states", "program": "our DFT code", "known_error": "In our tests on 61 crystals, our DFT code and VASP agreed within 0.05 eV on a centre and 1 point on a share nine times in ten, but another choice of orbitals often changes a share by 10 to 60% of itself, and typically moves a centre by 0.1 eV, or by 0.3 for an early metal's d and 0.7 for a metal's p."}, "notes": ["Our DFT code projects the states on free atoms' orbitals, made orthogonal by Löwdin's method, and our own script averages over energy, so counts and shares are approximate.", "A shell's centre is the mean energy of the middle 80% of its filled states, over all its element's atoms, and its marks are the means around their 10% and 90% points. Its count includes its share of the bonds, so a formally empty shell has one too.", "What a shell has below the lowest energy that is counted, as in the 2s bands of N, O and F, is left out, so its count can be short.", "Energies are from the valence-band top, and states are counted down to −12 eV, or −17 for Ga 4s and Ge 4s. A shell may have gaps between its marks, so its centre is a mean and needn't be a level. Weight in a distant band can pull a mark far out, and the centre too.", "The shares of the highest filled and the lowest empty state are means over any states that are degenerate with them. Those within 0.3 eV can differ, since a flatter band nearby can outweigh that state.", "The d shell of La is wide enough to take in part of the neighbours' states, so its weight in the filled states can be too high.", "The f shell of La is empty in the free atom, so its count is mixed in from other states, and its weight in the filled states depends much on the projection.", "The remaining notes are on the crystal's structure and ground state.", "The gap in r²SCAN is typically 20 to 30% too narrow, by our tests."], "caution": "Some of these results are doubtful; see the notes after them.", "structure": {"cell": {"a": 7.344, "b": 6.64, "c": 13.01, "beta": 117.52}, "sites": [["La", "4e", 0.2389, 0.1454, 0.4761], ["Ga", "4e", 0.216, 0.104, 0.7323], ["Ge", "4e", 0.21, 0.6566, 0.453], ["Ge", "4e", 0.2985, 0.5915, 0.7172], ["O", "4e", 0.0063, 0.668, 0.9168], ["O", "4e", 0.1584, 0.6838, 0.1856], ["O", "4e", 0.2017, 0.0498, 0.8682], ["O", "4e", 0.223, 0.1067, 0.2775], ["O", "4e", 0.2482, 0.5066, 0.5745], ["O", "4e", 0.4072, 0.6803, 0.9792], ["O", "4e", 0.4358, 0.1269, 0.6988]], "relaxed_in": "r²SCAN", "starting_structure": "a calculated one from the Materials Project"}, "values": {"filled_shells": {"La 5d": {"electrons_per_atom": 1.1, "centre_eV": -2.6, "lower_mark_eV": -5.0, "upper_mark_eV": -1.0}, "La 4f": {"electrons_per_atom": 0.2, "centre_eV": -1.77, "lower_mark_eV": -4.4, "upper_mark_eV": -0.5}, "Ga 4s": {"electrons_per_atom": 0.5, "centre_eV": -5.98, "lower_mark_eV": -8.0, "upper_mark_eV": -3.1}, "Ga 4p": {"electrons_per_atom": 0.7, "centre_eV": -3.61, "lower_mark_eV": -5.9, "upper_mark_eV": -1.8}, "Ge 4s": {"electrons_per_atom": 0.6, "centre_eV": -7.04, "lower_mark_eV": -9.0, "upper_mark_eV": -4.6}, "Ge 4p": {"electrons_per_atom": 1.0, "centre_eV": -3.87, "lower_mark_eV": -5.7, "upper_mark_eV": -2.1}, "O 2p": {"electrons_per_atom": 4.9, "centre_eV": -2.22, "lower_mark_eV": -5.5, "upper_mark_eV": -0.5}}, "shares_within_0.3_eV_of_the_valence_band_top_percent": {"O 2p": 97, "Ge 4p": 1, "La 5d": 1, "the rest": 2}, "shares_within_0.3_eV_of_the_conduction_band_bottom_percent": {"Ge 4s": 22, "O 2p": 14, "Ga 4s": 13, "Ge 4p": 2, "Ga 4p": 1, "La 4f": 1, "the rest": 48}, "shares_of_the_highest_filled_state_percent": {"O 2p": 98, "the rest": 1}, "shares_of_the_lowest_empty_state_percent": {"Ge 4s": 22, "Ga 4s": 13, "O 2p": 11, "Ge 4p": 1, "the rest": 52}}, "ground_state": {"method": "r²SCAN", "program": "our DFT code", "energy_above_hull_meV_per_atom": 4, "magnetic_order": "none"}, "notes_on_the_results": {"notes": ["The rest of the states lies in shells that aren't named, such as most elements' outer s, or in no orbital, as between the atoms. At the conduction-band bottom it is so large that the named shells are a poor description. Most metals' empty p shells aren't projected on, so their neighbours' counts and shares take in part of that weight."]}, "run_times": {"this_property": ["Our DFT code, r²SCAN single point with density of states (44 atoms, 48 k-points, 360-point k-mesh for the density of states): 2.3 min on 16 vCPUs (AMD EPYC)."]}}